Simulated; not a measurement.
{"formula": "CaHg2TeO6", "space_group": "R-3", "property": "Bader charges", "method": {"name": "r²SCAN, with Bader's analysis of the density", "program": "our DFT code", "known_error": "In our tests on over 100 crystals, our DFT code's and VASP's mean charges of an element differed by 0.01 e in the median, and by about 0.3 e at most, in perchlorates, where our DFT code's match a calculation with all the electrons."}, "notes": ["A Bader charge is not an oxidation state: in a salt it's usually smaller, and in an alloy it also counts how the atoms share the space.", "Our own script averages the atoms' charges, and gives any maximum of the density on a bond between two like atoms of a non-metal or metalloid to those atoms.", "The values leave out spin–orbit coupling.", "The remaining notes are on the crystal's structure and ground state.", "The gap in r²SCAN is typically 20 to 30% too narrow, by our tests."], "values": {"mean_charges_e": {"Ca": 1.63, "Hg": 1.07, "Te": 3.43, "O": -1.2}, "mean_basin_volumes_Å3": {"Ca": 11.3, "Hg": 18.8, "Te": 8.4, "O": 12.8}}, "structure": {"cell": {"a": 5.674, "c": 14.401}, "sites": [["Ca", "3a", 0, 0, 0], ["Hg", "6c", 0, 0, 0.2487], ["Te", "3b", 0, 0, 0.5], ["O", "18f", 0.0357, 0.2944, 0.5778]], "relaxed_in": "r²SCAN", "starting_structure": "a calculated one from the Alexandria database"}, "ground_state": {"method": "r²SCAN", "program": "our DFT code", "energy_above_hull_meV_per_atom": 1, "magnetic_order": "none"}, "run_times": {"this_property": ["Our DFT code, r²SCAN single point with Bader charges (10 atoms, 7×7×7 k-mesh): 11 s on 4 vCPUs (AMD EPYC)."]}}